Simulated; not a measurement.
{"formula": "Ce2(CN2)NCl", "space_group": "Cmmm", "property": "Bader charges", "method": {"name": "r²SCAN, with Bader's analysis of the density", "program": "our DFT code", "known_error": "In our tests on over 100 crystals, our DFT code's and VASP's mean charges of an element differed by 0.01 e in the median, and by about 0.3 e at most, in perchlorates, where our DFT code's match a calculation with all the electrons."}, "notes": ["Sites are numbered by element in the order of the structure's list, and are given only where an element's atoms differ by 0.05 e or more.", "A Bader charge is not an oxidation state: in a salt it's usually smaller, and in an alloy it also counts how the atoms share the space.", "Our own script averages the atoms' charges, and gives any maximum of the density on a bond between two like atoms of a non-metal or metalloid to those atoms.", "The remaining notes are on the crystal's structure and ground state.", "r²SCAN leaves the 4f electron of trivalent Ce at the Fermi level, which can make an insulator a metal. A partly filled 4f shell has several states in r²SCAN, and a calculation can end in one that is up to 0.1 eV per atom above the lowest.", "Beside the open 4f shell of trivalent Ce, Eu or Yb, the gap in r²SCAN usually opens at the 4f levels, and was 4 to 8 times too narrow in our tests on five oxides.", "r²SCAN can choose the wrong magnetic order, or give one to a crystal that really has none."], "caution": "The crystal's structure or ground state is in some doubt; see the notes after the results.", "structure": {"cell": {"a": 9.445, "b": 13.356, "c": 3.887}, "sites": [["Ce", "4g", 0.2101, 0, 0], ["Ce", "4j", 0, 0.3649, 0.5], ["C", "4e", 0.25, 0.25, 0], ["N", "4h", 0.3438, 0, 0.5], ["N", "8p", 0.173, 0.3238, 0], ["Cl", "4j", 0, 0.1232, 0.5]], "relaxed_in": "r²SCAN", "starting_structure": "a measured one from the Crystallography Open Database"}, "values": {"mean_charges_e": {"Ce": 1.96, "C": 1.77, "N": -1.63, "Cl": -0.8}, "charges_of_unlike_sites_e": {"Ce1": 1.93, "Ce2": 1.98}, "mean_basin_volumes_Å3": {"Ce": 19.5, "C": 6.6, "N": 16.0, "Cl": 29.0}}, "ground_state": {"method": "r²SCAN", "program": "our DFT code", "energy_above_hull_meV_per_atom": 0, "magnetic_order": "ferromagnetic", "kind_of_order_is_decided_in_this_method": false}, "notes_on_the_results": {"notes": ["The remaining notes are on the crystal's structure and ground state.", "The magnetic order is undecided, since an order that lay near or below parallel spins in rougher runs has no final run on this structure.", "A distortion to a lower symmetry shifts atoms by up to 0.02 Å, which is averaged out in the structure that is given."]}, "run_times": {"this_property": ["Our DFT code, r²SCAN single point with Bader charges (28 atoms, 96 k-points, spin-polarised): 20 min on 16 vCPUs (AMD EPYC)."]}}